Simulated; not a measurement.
{"formula": "LaCoSi2", "space_group": "Cmcm", "property": "orbital make-up of the electronic states", "method": {"name": "r²SCAN, with Löwdin's projections of the states", "program": "our DFT code", "known_error": "In our tests on 61 crystals, our DFT code and VASP agreed within 0.05 eV on a centre and 1 point on a share nine times in ten, but another choice of orbitals often changes a share by 10 to 60% of itself, and typically moves a centre by 0.1 eV, or by 0.3 for an early metal's d and 0.7 for a metal's p."}, "notes": ["Our DFT code projects the states on free atoms' orbitals, made orthogonal by Löwdin's method, and our own script averages over energy, so counts and shares are approximate.", "A shell's centre is the mean energy of the middle 80% of its filled states, over all its element's atoms, and its marks are the means around their 10% and 90% points. Its count includes its share of the bonds, so a formally empty shell has one too.", "Energies are from the Fermi level, and states are counted down to −12 eV, or −17 for La 5d and Si 3p. A shell may have gaps between its marks, so its centre is a mean and needn't be a level. Weight in a distant band can pull a mark far out, and the centre too.", "Densities of states are of both spins, and are converged to about 5%, except beside narrow peaks and in dips. Those at the Fermi level are averaged over about 0.1 eV, so beside a steep edge they take in its tail.", "The rest of the states lies in shells that aren't named, such as most elements' outer s, or in no orbital, as between the atoms. Most metals' empty p shells aren't projected on, so their neighbours' counts and shares take in part of that weight.", "The d shell of La is wide enough to take in part of the neighbours' states, so its weight in the filled states and at the Fermi level can be too high.", "The f shell of La is empty in the free atom, so its count is mixed in from other states, and its weight in the filled states and at the Fermi level depends much on the projection.", "The remaining notes are on the crystal's structure and ground state.", "r²SCAN puts the magnetic metals Cr, Fe and Co too low in energy beside many of their compounds, so one that has been made can seem unstable, most of all where that element is among its competing phases."], "caution": "The crystal's structure or ground state is in some doubt; see the notes after the results.", "values": {"filled_shells": {"La 5d": {"electrons_per_atom": 2.4, "centre_eV": -2.75, "lower_mark_eV": -8.1, "upper_mark_eV": -0.4}, "La 4f": {"electrons_per_atom": 0.2, "centre_eV": -1.78, "lower_mark_eV": -5.4, "upper_mark_eV": -0.3}, "Co 3d": {"electrons_per_atom": 8.0, "centre_eV": -1.57, "lower_mark_eV": -3.3, "upper_mark_eV": -0.5}, "Si 3p": {"electrons_per_atom": 2.9, "centre_eV": -3.12, "lower_mark_eV": -8.1, "upper_mark_eV": -0.8}}, "states_at_the_fermi_level_per_eV_per_atom": 0.48, "mean_states_per_eV_per_atom_in_ranges_from_the_fermi_level": {"−1.5 to 0 eV": 1.11, "−0.3 to 0 eV": 0.65, "0 to 0.3 eV": 0.42, "0 to 1.5 eV": 0.37}, "shares_at_the_fermi_level_percent": {"Co 3d": 40, "Si 3p": 24, "La 5d": 24, "La 4f": 3, "the rest": 9}, "states_at_the_fermi_level_per_eV_per_atom_of_its_element": {"La 5d": 0.45, "La 4f": 0.066, "Co 3d": 0.77, "Si 3p": 0.23}}, "structure": {"cell": {"a": 4.238, "b": 16.627, "c": 4.08}, "sites": [["La", "4c", 0, 0.1089, 0.25], ["Co", "4c", 0, 0.3191, 0.25], ["Si", "4c", 0, 0.4568, 0.25], ["Si", "4c", 0, 0.7498, 0.25]], "relaxed_in": "r²SCAN", "starting_structure": "a calculated one from the Materials Project"}, "ground_state": {"method": "r²SCAN", "program": "our DFT code", "energy_above_hull_meV_per_atom": 26, "magnetic_order": "antiferromagnetic", "kind_of_order_is_decided_in_this_method": false}, "notes_on_the_results": {"notes": ["Within 1.5 eV of the Fermi level the density of states, per eV and atom and averaged over about 0.1 eV, is highest (1.42) at −1.15 eV. Within 1.5 eV of the Fermi level it is lowest (0.25) at +1.10 eV.", "The remaining notes are on the crystal's structure and ground state.", "The crystal lies 26 meV per atom above another structure of this formula, one from Alexandria in space group R-3m.", "The magnetic order is undecided, since the lowest states are too close to rank with confidence. Only some starts reach its moments, and DFT often gives such a metal moments that the real one lacks, so this one's may not be real."]}, "run_times": {"this_property": ["Our DFT code, r²SCAN single point with density of states (16 atoms, 180 k-points, 1,152-point k-mesh for the density of states, spin-polarised): 9.4 min on 16 vCPUs (AMD EPYC)."]}}